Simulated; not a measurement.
{"formula": "TiRhGa", "space_group": "P-62m", "property": "magnetic ground state among collinear orders", "method": {"name": "r²SCAN", "program": "dft", "known_error": "On metals with no moment on V to Ni or in an f shell in our tests, it told rightly whether a magnet has a net moment or is an antiferromagnet in 4 of 7, gave moments to 7 of 18 that have no magnetic order, and made weak magnets' moments several times too large. Its competing phases and elements may have used any of our builds. Put on one zero, their energies agreed within 0.13 meV per atom in nine of ten, but about one magnetic run in fifty ended in another state."}, "values": {"magnetic_order": "none", "kind_of_order_is_decided_in_this_method": true, "net_moment_μB_per_formula_unit": 0.0}, "structure": {"cell": {"a": 7.209, "c": 2.96}, "sites": [["Ti", "3f", 0.378, 0, 0], ["Rh", "1a", 0, 0, 0], ["Rh", "2d", "1/3", "2/3", 0.5], ["Ga", "3g", 0.71, 0, 0.5]], "relaxed_in": "r²SCAN", "starting_structure": "a calculated one from the Open Quantum Materials Database"}, "ground_state": {"method": "r²SCAN", "program": "dft", "energy_above_hull_meV_per_atom": 3}, "notes_on_the_results": {"notes": ["No lower state came from starting with parallel or opposed spins."]}}